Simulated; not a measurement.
{"formula": "Ba4MnTa3O12", "space_group": "Im-3m", "property": "orbital make-up of the electronic states", "method": {"name": "r²SCAN+U (U = 1.7 eV on Mn), with Löwdin's projections of the states", "program": "our DFT code", "known_error": "In our tests on eleven compounds of Cr to Ni, VASP's U, which acts on other orbitals than our DFT code's, gave the d states 1 to 9 points more of the valence edge, in one made the lowest empty state another band's, and moved the d states' centre up by up to 0.4 eV and the anion's p down by up to 0.6 in the five where those were compared, while another choice of orbitals often changes a share by 10 to 60% of itself."}, "notes": ["Our DFT code projects the states on free atoms' orbitals, made orthogonal by Löwdin's method, and our own script averages over energy, so counts and shares are approximate.", "A shell's centre is the mean energy of the middle 80% of its filled states, over all its element's atoms, and its marks are the means around their 10% and 90% points. Its count includes its share of the bonds, so a formally empty shell has one too.", "What a shell has below the lowest energy that is counted, as in the 2s bands of N, O and F, is left out, so its count can be short.", "Energies are from the Fermi level, and states are counted down to −12 eV, or −17 for Ba 5p. A shell may have gaps between its marks, so its centre is a mean and needn't be a level. Weight in a distant band can pull a mark far out, and the centre too.", "The U lowers the filled states of the shell that it acts on and raises the empty ones, so these figures depend on its size.", "Densities of states are of both spins, and are converged to about 5%, except beside narrow peaks and in dips. Those at the Fermi level are averaged over about 0.1 eV, so beside a steep edge they take in its tail.", "The rest of the states lies in shells that aren't named, such as most elements' outer s, or in no orbital, as between the atoms. Most metals' empty p shells aren't projected on, so their neighbours' counts and shares take in part of that weight.", "The empty d shell of Ba is projected on for the shares, and not for the counts.", "The d shell of Ba is wide enough to take in part of the neighbours' states, so its weight at the Fermi level can be too high.", "These states are calculated without spin–orbit coupling, which would split Ba 5p and Ta 5d.", "The remaining notes are on the crystal's structure and ground state.", "r²SCAN+U can choose the wrong magnetic order, or give one to a crystal that really has none."], "caution": "The crystal's structure or ground state is in some doubt; see the notes after the results.", "structure": {"cell": {"a": 8.232}, "sites": [["Ba", "8c", 0.25, 0.25, 0.25], ["Mn", "2a", 0, 0, 0], ["Ta", "6b", 0, 0.5, 0.5], ["O", "12d", 0.25, 0, 0.5], ["O", "12e", 0.2637, 0, 0]], "relaxed_in": "r²SCAN+U (U = 1.7 eV on Mn)", "starting_structure": "a calculated one from the Alexandria database"}, "values": {"filled_shells": {"Ba 5p": {"electrons_per_atom": 5.9, "centre_eV": -14.23, "lower_mark_eV": -14.5, "upper_mark_eV": -12.9}, "Mn 3d": {"electrons_per_atom": 5.2, "centre_eV": -4.16, "lower_mark_eV": -6.7, "upper_mark_eV": -2.1}, "Ta 5d": {"electrons_per_atom": 2.5, "centre_eV": -6.81, "lower_mark_eV": -8.5, "upper_mark_eV": -2.2}, "O 2p": {"electrons_per_atom": 5.0, "centre_eV": -5.82, "lower_mark_eV": -7.9, "upper_mark_eV": -4.3}}, "states_at_the_fermi_level_per_eV_per_atom": 0.17, "mean_states_per_eV_per_atom_in_ranges_from_the_fermi_level": {"−1.5 to 0 eV": 0.033, "−0.3 to 0 eV": 0.13, "0 to 0.3 eV": 0.3, "0 to 1.5 eV": 0.28}, "shares_at_the_fermi_level_percent": {"Ta 5d": 74, "O 2p": 17, "Ba 5d": 5, "Mn 3d": 2, "the rest": 2}, "states_at_the_fermi_level_per_eV_per_atom_of_its_element": {"Ba 5d": 0.041, "Mn 3d": 0.081, "Ta 5d": 0.82, "O 2p": 0.047}}, "ground_state": {"method": "r²SCAN+U", "program": "our DFT code", "energy_above_hull_meV_per_atom": 42, "magnetic_order": "ferromagnetic"}, "notes_on_the_results": {"notes": ["Within 1.5 eV of the Fermi level the density of states, per eV and atom and averaged over about 0.1 eV, is highest (0.58) at the upper end of that range. Unaveraged, it is under 0.002, as in a gap or a very light band, from about −1.62 to −0.52 eV.", "The remaining notes are on the crystal's structure and ground state.", "The lowest calculated mixture of competing phases rests on the fitted energy of Mn, with which that metal's compounds are usually off by 0.1 eV for each of its atoms, and seldom by over 0.3. Alloys and other metal-rich compounds of Mn are left out in r²SCAN+U, and one of them might lower the mixture.", "The Mn ions lie on a symmetry axis and, by a rough count from the net moment, may have their d level partly filled. Uniform strains that split it led to no clearly lower state, but no run started from a Jahn–Teller distortion that alternates from ion to ion. So r²SCAN+U could have missed a gap that needs such a distortion, or an order of the orbitals or charges.", "The electrons with a U may settle in several states, and this is the lowest that a search found in this cell.", "The ground state's Fermi level lies about 0.5 eV above a gap of about 1.1 eV, with 1 electron between them for every 20 atoms.", "The crystal comes out as a metal with its U, which suits insulators: a U favours moments, and an order of charges or orbitals that would open a gap can be missed."]}, "run_times": {"this_property": ["Our DFT code, r²SCAN+U single point with density of states, 2 runs (20 atoms, 6×6×6 k-mesh, 11×11×11 k-mesh for the density of states, spin-polarised): 32 to 34 s each on 16 vCPUs (AMD EPYC).", "Of these, the runs added for the analysis of the shells (methods run: r²SCAN+U) used 9.1 vCPU-minutes.", "Of these, the runs added for the analysis of the Fermi level (methods run: r²SCAN+U) used 8.5 vCPU-minutes.", "A calculation may also rest on runs that weren't added for it."]}}